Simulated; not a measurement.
{"material": "amorphous SiO₂/largely crystalline HfO₂ with an oxide layer of 50% Nd and 50% U, at 3.6×10¹⁴ cations/cm²", "family": "thinner and thicker dipole layers between amorphous silica and largely crystalline hafnia", "design": {"dopant": "U", "codopant": "Nd", "share": 50, "cations": 4}, "added_cations_1e14_per_cm2": {"Nd": 1.81, "U": 1.81}, "method": "Learned potentials made this structure. NEP89 quenched the two films, and PET-MAD relaxed them, and then, with every mass set to 25 u, melted the middle of the stack at 5000 K, held it at 3200 K for 4.5 ps, cooled it to 1400 K in 9 ps and then to 100 K, and relaxed it. r²SCAN in our DFT code at 500 eV (PAW, Γ point, dipole correction) then relaxed it for up to 12 steps, towards 0.12 eV/Å. Atoms tagged 0 stayed where the potentials put them, and those tagged 2 moved as one body. The undoped stacks' and crystalline oxides' values were calculated beforehand in our DFT code, with the same PAW files. A threshold shift is the vacuum step of a blank, which is the same stack with a layer of HfO₂, less this stack's. The learned potential is poor for open 4f shells, so it melted La in place of Nd, and only the DFT relaxation tells the two apart. There Nd is trivalent, with its 4f electrons held in the core, so their levels are left out of the gap. The blank's layer has as many cations as this one. What HSE06 adds to the blank is taken from a blank with eight. No cell was tested for whether bonds still join the silica to the hafnia.", "check_against_measurements": "At this dose the method failed its check. With La, Al and Y, mean shifts from the blank were 0.165 V off, where predicting no shift gives 0.166, though the three came out in the measured order. From the stack with no layer, which wasn't the check's zero, they were 0.05 V off. The measured values were interpolated or scaled from other doses, and the other elements and quantities are unchecked at this one. No measured shift was compared for Nd. No measured shift was compared for U.", "limits": "There is no silicon channel, gate metal or fixed charge, and the layer was put at the interface by hand. The potentials have no explicit long-range electrostatics. PET-MAD's energies favour large dipoles more than r²SCAN's do, so it probably exaggerates differences between layers. The slab's free faces can set its gap. The melt's height is fixed by an assumed volume for each oxide, which the added thickness mostly repeats.", "note": "This is one small glass. Its step scatters from glass to glass by 0.6 to 1.2 V, depending on the layer, so only the mean of many is a prediction. A state's shares are as our DFT code divides it among the atoms, and another division would give other shares.", "caution": "Some of these results are doubtful; see the notes after them.", "zero_of_the_shifts": "The blank only adds HfO₂ to HfO₂, which should shift nothing, yet its vacuum step lies 0.21 ± 0.05 V from that of the stack with no layer, for an unknown cause. So the zero of these shifts is unsure by about that much, and those from the blank were mostly more negative than the measured ones.", "threshold_shift_of_all_cells_V": {"mean": -0.228, "standard_error": 0.063, "cells": 125, "mean_from_the_stack_with_no_layer": -0.016}, "r2SCAN": {"vacuum_step_hafnia_less_silica_eV": -1.118, "slab_gap_eV": 1.078, "highest_filled_state_shares": {"O": 0.95, "Si": 0.0, "Hf": 0.04, "Nd": 0.0, "U": 0.0}, "lowest_empty_state_shares": {"O": 0.09, "Si": 0.0, "Hf": 0.0, "Nd": 0.0, "U": 0.91}, "threshold_shift_V": 0.131, "largest_force_left_eV_per_angstrom": 0.292, "dopants": {"Nd": {"effective_coordination_number": 6.0, "oxygen_bond_angstrom": 2.425, "share_of_its_oxygens_on_Si": 0.27, "share_of_its_oxygens_on_Hf": 0.82}, "U": {"effective_coordination_number": 5.05, "oxygen_bond_angstrom": 2.047, "share_of_its_oxygens_on_Si": 0.6, "share_of_its_oxygens_on_Hf": 0.3}}, "Si_O_Si_bridges": 41, "oxygens_on_one_Si": 14, "O_O_bonds": 0}, "structure_from_the_learned_potentials": {"cell_angstrom": [10.5, 10.5, 28.0], "elements": "O O Si O O O O O O Si Si O Si Si Si O O O Si O O O Si O O O Si Si O O Si O O O Si O Si O O Si O O O O O Si O Si O Si Si O O Si Si Si O O O O O Si O O O O Si Si O O O O Hf Hf O Hf O O Hf O Hf O O Hf Hf O Hf O Hf O O O O O O Hf O O O O O Hf O Hf O O Hf Hf O O Hf O O O O O O O O O Hf O O O O Hf O O Hf Hf Hf O O Hf O Hf Hf O O O O O Hf O O O O Nd O O U U Nd O O O O", "tags": "1000010001111101010001000001111010010001110111011001110010010001001010101112121211112221212222111111221111212121222121221211221211112222222211221111111111111", "positions_angstrom": [[5.305, 4.383, 10.019], [2.27, 1.735, 8.254], [4.449, 5.534, 6.056], [8.019, 7.15, 5.064], [8.524, 3.012, 6.288], [5.942, 10.061, 11.999], [5.318, 6.712, 5.315], [0.569, 9.319, 8.504], [6.514, 10.289, 7.554], [2.9, 0.743, 9.454], [2.935, 2.07, 13.863], [5.796, 8.911, 9.61], [9.238, 4.206, 15.394], [0.755, 1.156, 11.768], [6.81, 8.898, 8.371], [9.559, 2.599, 15.414], [5.598, 1.404, 5.691], [8.331, 9.028, 8.986], [6.651, 0.181, 5.956], [6.735, 7.722, 7.261], [9.37, 0.597, 7.707], [9.958, 7.907, 14.618], [8.494, 4.187, 7.401], [1.124, 5.967, 8.179], [9.398, 8.479, 6.754], [2.342, 7.92, 7.032], [1.857, 1.486, 6.666], [10.053, 3.47, 10.028], [6.038, 4.063, 12.484], [1.412, 6.755, 13.288], [8.794, 5.791, 11.146], [7.057, 4.287, 8.101], [4.671, 6.225, 11.706], [2.818, 5.676, 5.962], [5.484, 4.293, 8.446], [9.3, 6.38, 12.55], [4.62, 2.615, 6.189], [8.17, 0.663, 5.519], [8.886, 5.684, 6.984], [5.02, 9.864, 10.681], [9.818, 6.447, 10.04], [3.756, 8.931, 11.164], [1.88, 10.378, 6.434], [3.667, 3.439, 13.405], [10.323, 2.057, 10.744], [0.858, 5.933, 9.758], [4.791, 5.529, 7.651], [10.333, 6.586, 13.771], [4.411, 0.8, 10.13], [1.972, 9.331, 7.667], [1.638, 6.504, 6.713], [3.993, 8.406, 13.745], [8.921, 4.183, 10.959], [5.854, 5.178, 11.32], [9.27, 1.555, 6.384], [6.573, 7.714, 5.642], [1.968, 6.763, 10.603], [0.367, 1.914, 6.107], [4.869, 4.063, 5.456], [6.716, 8.831, 18.596], [4.868, 2.918, 7.79], [9.285, 6.987, 6.102], [3.149, 9.836, 8.659], [7.198, 6.052, 10.996], [9.59, 3.572, 8.429], [6.321, 9.27, 5.169], [5.118, 4.019, 13.837], [9.541, 9.507, 8.01], [1.877, 0.608, 10.698], [3.066, 2.214, 5.869], [0.912, 4.363, 10.178], [0.346, 6.641, 5.711], [5.006, 3.983, 18.875], [8.396, 4.799, 18.756], [1.639, 5.87, 17.215], [3.092, 0.823, 21.399], [6.66, 0.714, 19.352], [8.342, 9.915, 20.92], [4.995, 10.151, 18.737], [6.591, 7.51, 22.934], [8.396, 10.061, 18.709], [3.039, 3.328, 19.01], [4.479, 5.002, 17.324], [6.449, 1.842, 16.508], [10.092, 6.071, 21.41], [3.088, 4.697, 22.884], [8.345, 3.406, 22.507], [1.268, 3.241, 17.302], [4.843, 8.658, 22.504], [4.049, 8.462, 18.696], [1.343, 7.187, 21.118], [4.84, 1.942, 21.114], [4.842, 7.189, 21.116], [3.09, 9.947, 22.867], [3.019, 5.925, 19.339], [6.768, 8.298, 16.7], [10.079, 5.921, 19.228], [10.07, 0.724, 19.244], [7.634, 6.503, 17.014], [5.092, 7.233, 16.4], [10.09, 7.509, 22.933], [3.092, 6.07, 21.41], [3.042, 0.492, 19.079], [2.757, 1.936, 17.462], [6.83, 3.667, 17.594], [6.89, 0.902, 14.608], [6.591, 6.073, 21.408], [10.042, 2.194, 17.502], [10.096, 2.256, 22.927], [5.626, 3.197, 15.176], [8.342, 8.661, 22.505], [2.846, 1.951, 15.459], [8.347, 4.665, 20.928], [1.346, 1.941, 21.108], [1.337, 9.913, 20.92], [4.857, 2.005, 17.787], [6.594, 9.953, 22.876], [5.064, 5.518, 14.412], [4.847, 9.914, 20.921], [10.097, 4.699, 22.885], [1.2, 9.786, 18.745], [3.092, 2.253, 22.934], [6.895, 8.801, 14.551], [9.992, 8.725, 18.832], [4.838, 4.663, 20.928], [4.841, 3.406, 22.509], [9.456, 4.547, 16.987], [6.592, 4.7, 22.878], [3.362, 6.965, 17.62], [6.138, 5.29, 16.104], [1.359, 4.646, 18.774], [1.8, 8.421, 17.417], [8.34, 7.19, 21.116], [10.094, 0.822, 21.401], [6.592, 2.259, 22.93], [1.342, 8.657, 22.505], [6.592, 0.824, 21.402], [3.094, 7.507, 22.936], [10.091, 9.951, 22.876], [8.343, 1.941, 21.114], [8.226, 1.185, 17.284], [9.809, 3.335, 19.111], [1.345, 3.406, 22.506], [1.342, 4.662, 20.925], [7.765, 4.66, 14.98], [8.608, 9.232, 16.697], [1.056, 0.698, 17.261], [9.121, 10.231, 14.498], [1.615, 1.953, 12.934], [3.983, 0.803, 13.524], [3.078, 7.382, 12.272], [5.436, 10.032, 14.07], [10.23, 7.21, 17.003], [10.317, 5.229, 14.672], [5.54, 10.285, 16.586], [6.535, 5.434, 19.367], [10.335, 0.129, 12.596]]}, "structure_after_r2SCAN": {"cell_angstrom": [10.5, 10.5, 28.0], "elements": "O O Si O O O O O O Si Si O Si Si Si O O O Si O O O Si O O O Si Si O O Si O O O Si O Si O O Si O O O O O Si O Si O Si Si O O Si Si Si O O O O O Si O O O O Si Si O O O O Hf Hf O Hf O O Hf O Hf O O Hf Hf O Hf O Hf O O O O O O Hf O O O O O Hf O Hf O O Hf Hf O O Hf O O O O O O O O O Hf O O O O Hf O O Hf Hf Hf O O Hf O Hf Hf O O O O O Hf O O O O Nd O O U U Nd O O O O", "tags": "1000010001111101010001000001111010010001110111011001110010010001001010101112121211112221212222111111221111212121222121221211221211112222222211221111111111111", "positions_angstrom": [[5.294, 4.464, 10.006], [2.27, 1.735, 8.254], [4.449, 5.534, 6.056], [8.019, 7.15, 5.064], [8.524, 3.012, 6.288], [5.825, 10.125, 11.976], [5.318, 6.712, 5.315], [0.569, 9.319, 8.504], [6.514, 10.289, 7.554], [2.829, 0.741, 9.461], [2.82, 2.338, 13.553], [5.763, 8.942, 9.597], [8.968, 4.884, 15.05], [0.609, 1.259, 11.681], [6.81, 8.898, 8.371], [9.172, 3.27, 15.098], [5.598, 1.404, 5.691], [8.328, 9.027, 8.988], [6.651, 0.181, 5.956], [6.735, 7.722, 7.261], [9.37, 0.597, 7.707], [9.731, 8.397, 14.47], [8.494, 4.187, 7.401], [1.124, 5.967, 8.179], [9.398, 8.479, 6.754], [2.342, 7.92, 7.032], [1.857, 1.486, 6.666], [10.016, 3.565, 10.027], [6.122, 4.53, 12.383], [1.253, 7.388, 13.07], [8.857, 6.056, 10.993], [7.057, 4.287, 8.101], [4.875, 6.64, 11.399], [2.818, 5.676, 5.962], [5.484, 4.293, 8.446], [9.129, 6.943, 12.307], [4.62, 2.615, 6.189], [8.17, 0.663, 5.519], [8.886, 5.684, 6.984], [4.919, 9.86, 10.644], [10.01, 6.578, 9.98], [3.639, 8.955, 11.149], [1.88, 10.378, 6.434], [3.706, 3.519, 12.866], [10.146, 2.111, 10.666], [0.986, 5.904, 9.762], [4.791, 5.529, 7.651], [10.172, 7.159, 13.532], [4.322, 0.822, 10.151], [1.972, 9.331, 7.667], [1.638, 6.504, 6.713], [3.812, 8.611, 13.686], [9.006, 4.428, 10.992], [5.96, 5.474, 11.081], [9.27, 1.555, 6.384], [6.573, 7.714, 5.642], [2.17, 6.583, 10.644], [0.367, 1.914, 6.107], [4.869, 4.063, 5.456], [6.528, 9.491, 18.587], [4.868, 2.918, 7.79], [9.285, 6.987, 6.102], [3.149, 9.836, 8.659], [7.296, 6.238, 10.587], [9.59, 3.572, 8.429], [6.321, 9.27, 5.169], [4.942, 4.349, 13.485], [9.541, 9.507, 8.01], [1.738, 0.641, 10.653], [3.066, 2.214, 5.869], [0.946, 4.335, 10.161], [0.346, 6.641, 5.711], [4.757, 4.57, 18.567], [8.083, 5.474, 18.391], [1.351, 6.486, 16.819], [2.804, 1.555, 21.033], [6.406, 1.48, 18.925], [8.054, 10.647, 20.554], [4.747, 10.854, 18.439], [6.302, 8.242, 22.568], [8.15, 10.715, 18.399], [2.762, 3.975, 18.668], [4.219, 5.566, 16.995], [6.242, 2.36, 16.233], [9.803, 6.803, 21.044], [2.8, 5.429, 22.518], [8.057, 4.138, 22.141], [1.022, 3.88, 16.901], [4.555, 9.39, 22.138], [4.202, 9.027, 17.912], [1.055, 7.919, 20.752], [4.552, 2.674, 20.747], [4.554, 7.921, 20.75], [2.801, 10.679, 22.501], [2.718, 6.654, 18.955], [6.353, 8.757, 16.771], [9.795, 6.607, 18.86], [9.799, 1.435, 18.885], [7.307, 6.994, 16.913], [4.892, 7.668, 15.852], [9.802, 8.241, 22.567], [2.804, 6.802, 21.044], [2.775, 1.078, 18.712], [2.491, 2.571, 17.114], [6.589, 4.231, 17.268], [6.6, 1.306, 14.313], [6.303, 6.805, 21.041], [9.781, 2.876, 17.119], [9.807, 2.988, 22.561], [5.493, 3.752, 14.896], [8.054, 9.393, 22.139], [2.749, 2.519, 15.134], [8.059, 5.397, 20.561], [1.058, 2.673, 20.742], [1.049, 10.644, 20.554], [4.575, 2.573, 17.436], [6.306, 10.685, 22.51], [4.468, 5.837, 13.957], [4.559, 10.646, 20.555], [9.808, 5.431, 22.518], [0.905, 10.485, 18.421], [2.804, 2.985, 22.568], [6.698, 9.15, 14.446], [9.736, 9.407, 18.547], [4.549, 5.395, 20.562], [4.553, 4.138, 22.142], [9.208, 5.247, 16.629], [6.304, 5.432, 22.512], [3.088, 7.51, 17.201], [5.851, 5.833, 15.718], [1.051, 5.28, 18.411], [1.575, 9.031, 17.242], [8.052, 7.922, 20.75], [9.806, 1.554, 21.034], [6.304, 2.991, 22.564], [1.054, 9.388, 22.139], [6.304, 1.556, 21.036], [2.806, 8.239, 22.57], [9.803, 10.683, 22.509], [8.055, 2.673, 20.748], [8.055, 1.693, 16.842], [9.602, 4.036, 18.724], [1.056, 4.137, 22.14], [1.054, 5.393, 20.559], [7.525, 5.465, 14.636], [8.192, 9.658, 16.512], [0.78, 1.346, 16.879], [8.78, 10.597, 14.357], [1.459, 2.22, 12.717], [3.716, 0.941, 13.376], [3.18, 7.33, 12.31], [5.228, 10.293, 13.987], [9.942, 7.848, 16.819], [10.16, 5.72, 14.292], [5.371, 10.834, 16.326], [6.215, 6.041, 19.024], [10.189, 0.325, 12.595]]}, "notes_on_the_results": {"known_limit": "Where our DFT code holds a lanthanide's 4f shell in the core, it uses pslibrary's PAW files with an added f projector. That projector was set by agreement with VASP, so a repeat in VASP isn't wholly independent. "}, "run_times": ["melt and quench of 2 cells with the learned potential PET-MAD, 64 runs (157 atoms): 1,991 to 5,179 s each on 4 vCPUs (AMD EPYC, Intel Xeon).", "r²SCAN relaxation in our DFT code, 126 runs (157 atoms): 367 to 2,082 s each on 16 vCPUs (AMD EPYC, Intel Xeon).", "HSE06 single point in our DFT code, 4 runs (157 atoms): 545 to 947 s each on 16 vCPUs (AMD EPYC)."]}